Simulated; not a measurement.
{"formula": "FeTiF6", "space_group": "P-1", "property": "magnetic ordering temperature, exchange couplings and magnons", "method": {"name": "r²SCAN+U (U = 2.5 eV on Fe and 1.4 eV on Ti) fit to collinear orders' energies, with a classical Monte Carlo", "program": "The DFT code and UppASD 6.0.2", "known_error": "On oxides and fluorides with a U it was mostly too low, and came within a quarter of the measured ordering temperature for 7 of 9 in our first test but only 1 of 11 in a second, where it gave 0.1 to 2 times the measured one, and it was far too high for a ferromagnetic iodide."}, "notes": ["These values belong to the calculated collinear order, which may well not be the real one, and another order would have others.", "The couplings are from the energies of collinear orders, with the relaxed crystal held. 17 runs were made, in cells of up to 32 atoms. The k-meshes have 24 to 60 points.", "The model leaves out anisotropy, which can hold a collinear order against a small gain.", "The Curie–Weiss temperature is much rougher than an ordering temperature, and can have the wrong sign where couplings compete.", "A coupling's neighbours are the number of such pairs that an atom of its first site has, on average.", "With the same couplings, quantum spins S would have mean-field and Curie–Weiss temperatures (S + 1)/S times as large as these classical ones.", "With a U the couplings and magnons may still be too strong. Classical spins order too low, which can hide that in the temperature.", "The remaining notes are on the crystal's structure and ground state.", "In our tests on five chlorides and bromides, the gap in r²SCAN with a U was up to 1.5 eV too narrow. We have tested no fluoride, whose gap may be several eV too narrow.", "r²SCAN+U can choose the wrong magnetic order, or give one to a crystal that really has none.", "With a U, an order of the d orbitals can distort a crystal far more than it really does."], "caution": "Some of these results are doubtful; see the notes after them.", "values": {"neel_temperature_K": null, "mean_field_temperature_K": null, "curie_weiss_temperature_K": -6.6, "model_keeps_the_order": false, "magnon_bandwidth_meV": null, "mean_spins_with_what_they_induce_μB": {"Fe": 4.0}, "chief_couplings": [{"pair": "Fe–Fe", "distance_Å": 5.19, "neighbours": 2, "spins": "opposed", "J_meV": -0.08}, {"pair": "Fe–Fe", "distance_Å": 5.19, "neighbours": 2, "spins": "parallel", "J_meV": -0.05}, {"pair": "Fe–Fe", "distance_Å": 5.23, "neighbours": 2, "spins": "opposed", "J_meV": -0.04}, {"pair": "Fe–Fe", "distance_Å": 5.49, "neighbours": 6, "spins": "33% opposed", "J_meV": -0.04}, {"pair": "Fe–Fe", "distance_Å": 7.51, "neighbours": 2, "spins": "opposed", "J_meV": -0.58}]}, "structure": {"cell": {"a": 5.184, "b": 5.191, "c": 5.481, "alpha": 90.61, "beta": 118.04, "gamma": 119.42}, "sites": [["Fe", "1a", 0, 0, 0], ["Ti", "1g", 0, 0.5, 0.5], ["F", "2i", 0.1026, 0.8451, 0.7399], ["F", "2i", 0.1081, 0.7374, 0.267], ["F", "2i", 0.471, 0.6286, 0.7366]], "relaxed_in": "r²SCAN+U (U = 2.5 eV on Fe and 1.4 eV on Ti)", "starting_structure": "a calculated one, made by putting other elements into a structure from the Materials Project or the Crystallography Open Database and relaxing it with the learned potential PET-OMat"}, "ground_state": {"method": "r²SCAN+U", "program": "dft", "energy_above_hull_meV_per_atom": 0, "magnetic_order": "antiferromagnetic"}, "notes_on_the_results": {"notes": ["They are fitted to E = −Σ J e·e over pairs of unit vectors, so a positive J favours parallel spins. There are 7 couplings, out to 7.5 Å, which take in those of longer bonds. The fit misses the energies by 0.00 meV per spin, where those energies span 1.5 meV per spin.", "All of one atom's couplings add up to: Fe +1.26 meV. In such a sum each counts as positive where it favours this order. In the model, parallel spins lie 1.5 meV per spin above this order, with the structure held.", "Cooled in UppASD, the model ends in a spiral or canted state, 0.02 meV per spin below this order. That gain is 2.7% of the cooled state's energy. In that state the Fe–Fe pairs at 5.19 Å that are parallel in this order have a mean cosine of +0.12, and the Fe–Fe pairs at 5.49 Å that are parallel in this order have a mean cosine of −0.15.", "In a classical Monte Carlo (UppASD) the cooled state orders at 1.9 K, against 5.0 K in mean field. Since that state isn't the collinear order that was calculated, neither of its temperatures is given as a value.", "The remaining notes are on the crystal's structure and ground state.", "The crystal's relaxation began in space group R-3 with 8 atoms in the primitive cell, and didn't keep that symmetry."]}, "run_times": {"this_property": ["r²SCAN+U single point, 17 runs (spin-polarised): from 15 s (16 atoms, 60 k-points) to 1.9 min (32 atoms, 32 k-points) on 16 vCPUs, summing to 8.4 min.", "UppASD, classical Heisenberg Monte Carlo temperature scan with the model's ground state (2 spins and 14 couplings per cell, supercells of some thousands of spins): 25 s on 16 vCPUs (AMD EPYC).", "Together these used 2.3 vCPU-hours."]}}